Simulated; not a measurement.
{"formula": "Zr2TiSi2", "space_group": "P4/mbm", "property": "electric field gradients and quadrupole couplings", "method": {"name": "r²SCAN", "program": "dft", "known_error": "In our tests on 74 crystals, none a known magnet or with a U, 83 quadrupole couplings lay typically 10% from the measured ones, but small ones can be far off, and in four salts with nearly degenerate d orbitals Fe's Mössbauer splittings were mostly 1.6 to 3 times too large."}, "notes": ["The gradients are for atoms at rest. Vzz is the tensor's principal value of largest size. A coupling is the size of eQVzz/h, for the isotope's tabulated quadrupole moment Q (Stone, IAEA, INDC(NDS)-0833, 2021).", "The gradients are those of the magnetic state, whose order, uneven filling of the orbitals or slight distortion can give a site a gradient or an asymmetry that the structure's symmetry forbids. Where it makes a site's atoms differ, the largest is given. An NQR line leaves out the hyperfine field of that order, which would split it.", "The remaining notes are on the crystal's structure and ground state.", "r²SCAN can give a metal moments that are too large, or that the real one lacks, and can choose the wrong order."], "caution": "Some of these results are doubtful; see the notes after them.", "values": {"sites": {"Zr": {"Vzz_1e21_V_per_m2": 0.91, "asymmetry": 0.2, "isotope": "91Zr", "quadrupole_coupling_size_MHz": 3.85, "highest_NQR_line_MHz": 1.15}, "Ti": {"Vzz_1e21_V_per_m2": 0.41, "asymmetry": 0.0, "Vzz_axis": "along c", "isotope": "49Ti", "quadrupole_coupling_size_MHz": 2.45, "highest_NQR_line_MHz": 0.526}, "Si": {"Vzz_1e21_V_per_m2": 2.08, "asymmetry": 0.2}}}, "structure": {"cell": {"a": 6.87, "c": 3.765}, "sites": [["Zr", "4g", 0.1738, 0.6738, 0], ["Ti", "2b", 0, 0, 0.5], ["Si", "4h", 0.3744, 0.8744, 0.5]], "relaxed_in": "r²SCAN", "starting_structure": "a calculated one from the Alexandria database"}, "ground_state": {"method": "r²SCAN", "program": "dft", "energy_above_hull_meV_per_atom": 21, "magnetic_order": "antiferromagnetic"}, "notes_on_the_results": {"notes": ["At Zr and Si, a coarser mesh of k-points may change the gradient by up to a quarter, or by 0.04 × 10²¹ V/m² where it is small."]}, "run_times": {"this_property": ["r²SCAN single point with electric field gradients, 2 runs (20 atoms, spin-polarised): 21 s (250 k-points) and 38 s (588 k-points) on 16 vCPUs (AMD EPYC)."]}}